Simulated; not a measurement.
{"formula": "Sc3TaIr4", "space_group": "I4/mmm", "property": "plasma frequency and Fermi velocity", "method": {"name": "r²SCAN", "program": "The DFT code and BoltzTraP2 26.3.1", "known_error": "In our tests on 28 metals, its plasma frequencies missed the measured ones by 13% in the median and were mostly too high, most of all in the magnets Fe and FeSn, at 1.7 and 2.6 times the measured."}, "notes": ["BoltzTraP2 interpolated the bands from 338 irreducible k-points. The sums over the Fermi surface are at 300 K, without spin–orbit coupling. The plasma frequency is Drude's, unscreened. All electrons are taken to have one mean free path λ, which isn't calculated. Correlations that make electrons heavier are left out."], "values": {"plasma_frequency_eV": 5.23, "rms_fermi_velocity_1e5_m_per_s": 5.48, "resistivity_times_mean_free_path_1e-16_ohm_m2": 10.2, "lowest_plasma_frequency_eV": 2.02, "highest_plasma_frequency_eV": 6.24, "resistivity_times_mean_free_path_along_best_axis_1e-16_ohm_m2": 7.25, "resistivity_times_mean_free_path_along_worst_axis_1e-16_ohm_m2": 55.9}, "structure": {"cell": {"a": 4.63, "c": 12.358}, "sites": [["Sc", "2a", 0, 0, 0], ["Sc", "4e", 0, 0, 0.2488], ["Ta", "2b", 0, 0, 0.5], ["Ir", "8g", 0, 0.5, 0.1212]], "relaxed_in": "r²SCAN", "starting_structure": "a calculated one from the Alexandria database"}, "ground_state": {"method": "r²SCAN", "program": "dft", "energy_above_hull_meV_per_atom": 73, "magnetic_order": "none"}, "notes_on_the_results": {"notes": ["The plasma frequency is 6.24 eV in the ab plane and 2.02 along c, with a root mean square of 5.23. On their own k-mesh, these sums have 0.58 states per eV and atom at the Fermi level.", "The resistivity times λ is 7.25 × 10⁻¹⁶ Ω m² in the ab plane and 55.9 along c, with a harmonic mean of 10.2."]}, "run_times": {"this_property": ["r²SCAN single point with band energies, 2 runs (8 atoms, 400 k-points): 13 s (bands at 153 k-points) and 18 s (bands at 65 k-points) on 4 vCPUs (AMD EPYC).", "r²SCAN single point with band energies, 3 runs (8 atoms, 400 k-points): from 11 s (bands at 338 k-points) to 14 s (bands at 320 k-points) on 16 vCPUs (AMD EPYC), summing to 37 s.", "BoltzTraP2, band interpolation and Boltzmann transport, 3 runs (8 atoms, 8 bands): from 4 s (65 irreducible k-points) to 6 s (338 irreducible k-points) on 4 vCPUs (Intel Xeon), summing to 15 s.", "Together these used 13 vCPU-minutes."]}}